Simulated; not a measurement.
{"formula": "Fe(H2PO2)3", "space_group": "R-3", "property": "electric field gradients and quadrupole couplings", "method": {"name": "r²SCAN+rVV10", "program": "dft", "known_error": "In our tests on 74 crystals, none a known magnet or with a U, 83 quadrupole couplings lay typically 10% from the measured ones, but small ones can be far off, and in four salts with nearly degenerate d orbitals Fe's Mössbauer splittings were mostly 1.6 to 3 times too large."}, "notes": ["The gradients are for atoms at rest. Vzz is the tensor's principal value of largest size. A coupling is the size of eQVzz/h, for the isotope's tabulated quadrupole moment Q (Stone, IAEA, INDC(NDS)-0833, 2021). A site's number counts its element's sites in the structure's order.", "The gradients are those of the magnetic state, whose order, uneven filling of the orbitals or slight distortion can give a site a gradient or an asymmetry that the structure's symmetry forbids. Where it makes a site's atoms differ, the largest is given. An NQR line leaves out the hyperfine field of that order, which would split it.", "Our tests had no ²H. Where water or a CH₃, NH₃ or NH₄ group turns, a measured coupling is an average, and can be far smaller.", "The remaining notes are on the crystal's structure and ground state.", "Without a U, the gap in r²SCAN+rVV10 of a compound with moments on an open d shell can be several times too narrow.", "r²SCAN+rVV10 can choose the wrong magnetic order, or give one to a crystal that really has none."], "values": {"sites": {"Fe1": {"Vzz_1e21_V_per_m2": -0.78, "asymmetry": 0.0}, "Fe2": {"Vzz_1e21_V_per_m2": -1.47, "asymmetry": 0.0}, "H1": {"Vzz_1e21_V_per_m2": 1.68, "asymmetry": 0.04, "isotope": "2H", "quadrupole_coupling_size_MHz": 0.116, "highest_NQR_line_MHz": 0.088}, "H2": {"Vzz_1e21_V_per_m2": 1.69, "asymmetry": 0.05, "isotope": "2H", "quadrupole_coupling_size_MHz": 0.117, "highest_NQR_line_MHz": 0.089}, "P": {"Vzz_1e21_V_per_m2": -2.72, "asymmetry": 0.52}, "O1": {"Vzz_1e21_V_per_m2": 8.79, "asymmetry": 0.08, "Vzz_axis": "towards a neighbouring P", "isotope": "17O", "quadrupole_coupling_size_MHz": 5.44, "highest_NQR_line_MHz": 1.63}, "O2": {"Vzz_1e21_V_per_m2": 8.5, "asymmetry": 0.16, "Vzz_axis": "towards a neighbouring P", "isotope": "17O", "quadrupole_coupling_size_MHz": 5.26, "highest_NQR_line_MHz": 1.57}}}, "structure": {"cell": {"a": 10.761, "c": 9.707}, "sites": [["Fe", "3a", 0, 0, 0], ["Fe", "3b", 0, 0, 0.5], ["H", "18f", 0, 0.3409, 0.4187], ["H", "18f", 0.0698, 0.5049, 0.9046], ["P", "18f", 0.0129, 0.8057, 0.2461], ["O", "18f", 0.0432, 0.1702, 0.6182], ["O", "18f", 0.0538, 0.1739, 0.8839]], "relaxed_in": "r²SCAN+rVV10", "starting_structure": "a measured one from the Crystallography Open Database"}, "ground_state": {"method": "r²SCAN+rVV10", "program": "dft", "energy_above_hull_meV_per_atom": 107, "magnetic_order": "ferrimagnetic"}, "notes_on_the_results": {"notes": ["By Löwdin's projections, O1's p orbital along the axis of Vzz holds 1.56 electrons, and the two across it 1.78 each on average; O2's p orbital along the axis of Vzz holds 1.56 electrons, and the two across it 1.78 each on average. These counts move charge from anions to cations, so they compare only between sites with like neighbours, and to about 0.03 electron. In our tests such counts followed large changes of a gradient, but not always those of about 10%.", "The remaining notes are on the crystal's structure and ground state.", "Its volume ends 8% smaller than in the measured structure from which it began. The calculation leaves out thermal and zero-point expansion.", "Its opposed Fe moments are equal, as in an antiferromagnet, and it counts as ferrimagnetic only because no symmetry relates their sites."]}, "run_times": {"this_property": ["r²SCAN+rVV10 single point with electric field gradients (32 atoms, 144 k-points, spin-polarised): 31 s on 16 vCPUs (AMD EPYC).", "r²SCAN+rVV10 single point (32 atoms, 144 k-points, spin-polarised): 32 s on 16 vCPUs (AMD EPYC).", "Together these used 17 vCPU-minutes."]}}